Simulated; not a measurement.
{"step": "Ru(C2H4)Cp(CO)2* → RuCp(CO)2* + C2H4*", "abbreviations": {"Cp": "cyclopentadienyl, C5H5"}, "face": "Ru(10-11)", "about": "Part of a network of reactions for the thermal atomic layer deposition of Ru on itself. The slab was cut from the crystal at rev-vdW-DF2's lattice (a = 2.711, c = 4.276 Å), and is 6.5 Å thick, with its lowest 50% of atoms held. In rev-vdW-DF2 its surface energy is 10% above that of the lowest face that was tried, (0001). In rev-vdW-DF2's tests of this slab with Cl, CO and an adatom, a finer k-mesh than the energies' moved an energy of adsorption by up to 0.02 eV (1.0%), a wider cell (where the site was the same) by 0.008 eV (0.4%), and more held layers by 0.09 eV (4.8%), where the percentages are of those energies' mean size.", "method": "Plane-wave PAW DFT in our DFT code. rev-vdW-DF2 made the structures and vibrations, from starts that learned potentials proposed, and r²SCAN+rVV10, optB88-vdW and RPBE are single points on those structures. optB88-vdW is close kin to rev-vdW-DF2, so their agreement shows little, and RPBE has no dispersion, so it binds large fragments too weakly. A star marks what is adsorbed. Each fragment is alone in its cell on a clean face, where a film that grows is crowded and rough. Energies are electronic, with no zero-point energy unless they say so. The slab is Ru96, with its lowest 48 atoms held, in a cell of 1.59 nm² by 25 Å, with a dipole correction. Its k-mesh is 2×2 shifted for structures and 2×2 shifted for energies, which are extrapolated from a Gaussian smearing of 0.2 eV. Each energy had a search for lower electronic states. rev-vdW-DF2's also tested for a magnet, and the other methods have spin only where it found one. Wavenumbers are with the slab held still, so by the reduced mass the stretch of a bond to one of its atoms is too low, by up to about half where that atom is much the lighter. Reactants and products are each at their lowest found, and apart, from runs that aren't among those timed here. Atoms count as bonded within 1.22 times the sum of their covalent radii plus 0.1 Å, and hollows of different stacking aren't told apart.", "search": "The learned potential PET-MAD began 32 scans, and refined the lowest, which it also tried at 24 other places. Another learned potential climbed from 32 copies of the lowest tops. DFT tried 2 of the lowest paths, and a lower one may exist. Moves between sites and conformers are taken to be faster than the step. One calculator jumped between all these structures, which is the likely cause of any warning on its trajectory's energy.", "known_errors": ["Against 15 barriers of small molecules on Ru, Rh, Ir and NiAl, derived from measurements (three are those of functionals that match molecular beams, one of them RPBE), the mean absolute error was 0.41 eV (46% of the mean size) in rev-vdW-DF2, 0.50 (55%) in r²SCAN+rVV10, 0.35 (39%) in optB88-vdW and 0.16 (18%) in RPBE. On average rev-vdW-DF2 put the 7 from the gas 0.56 eV (77%) too low, the 5 splittings on the surface 0.29 eV (31%) too low and the 3 recombinations 0.28 eV (22%) too high. In rev-vdW-DF2, 29 differences between them of over 0.2 eV (0.87 on average) were 58% off, and 86% had the right sign. So rev-vdW-DF2 missed our pass mark (0.2 eV and 25%, with differences under 50% off and 85% right in sign). RPBE met it. Trends between faces are barely tested. No measured case had a halogen, a precursor or a large ligand, or was on Mo or a silicide.", "In all 26 whole reactions that were checked against tabulated enthalpies (of metal halides, carbonyls and RuO₄), all four methods put the way from the gaseous precursor to the film too far uphill, by a mean 1.6 to 1.9 eV a molecule (47% to 57% of the mean size). Their spread doesn't show this error, and how it's shared among the steps is unknown.", "A random 162 steps were searched again on PET-MAD alone, about three times as hard and from another seed. In rev-vdW-DF2 its top was over 0.1 eV lower (about 14% of a typical barrier) in 24, and that much higher in 11. Only 10 of the lower ones were converged saddles that lead to the products, and those were at most 0.5 eV lower.", "As a test of the program alone, VASP made r²SCAN+rVV10 single points on the same structures for 1099 steps of smaller fragments without spin. Its barriers differed from our DFT code's by a mean 0.004 eV (0.6% of their mean size), and by at most 0.03."], "outcome": "The top is a saddle that was converged on DFT's forces, with a negative curvature along its mode. DFT relaxations from its two sides gave the structures before and after it. Those could stop at 0.05 eV/Å, so either may be a shelf and no true minimum. It's the highest point of a path of several stages, not all of which DFT followed. The reactants are still whole on both sides of this saddle, so it only changes how they're bound. A further search went on from there towards the products, and its top lies 0.14 eV lower in rev-vdW-DF2.", "top_above_the_reactants_eV": {"rev-vdW-DF2": 0.59, "r²SCAN+rVV10": 0.59, "optB88-vdW": 0.69, "RPBE": 0.84, "range": "0.25 eV, 37% of their mean size (0.10 eV without RPBE)"}, "reaction_energy_eV": {"rev-vdW-DF2": -0.04, "r²SCAN+rVV10": -0.15, "optB88-vdW": 0.08, "RPBE": -0.22, "range": "0.30 eV, 245% of their mean size (0.23 eV without RPBE)", "signs": "differ"}, "rates": {"about": "By transition-state theory, at kT/h over the highest in free energy of the top and the two sides, with no tunnelling, diffusion or count of equivalent paths. Where two fragments meet, a constant is per site, and is to be multiplied by both coverages. The adsorbate's atoms vibrate harmonically on a rigid slab, with imaginary modes and those under 50 cm⁻¹ raised to that, which understates the entropy of what is loosely bound.", "°C": [200, 300, 400], "forward": {"rev-vdW-DF2_zero_point_change_to_the_top_eV": -0.12, "rev-vdW-DF2_prefactor_over_the_top_at_300_°C_per_s": "2.8e+12", "log10_rate_constant_per_s": {"rev-vdW-DF2": [7.5, 8.4, 9.0], "r²SCAN+rVV10": [7.5, 8.4, 9.0], "optB88-vdW": [6.4, 7.5, 8.3], "RPBE": [4.8, 6.2, 7.2], "range": [2.7, 2.2, 1.8], "range_without_RPBE": [1.1, 0.9, 0.7]}}, "backward": {"rev-vdW-DF2_zero_point_change_to_the_top_eV": -0.11, "rev-vdW-DF2_prefactor_over_the_top_at_300_°C_per_s": "2.7e+12", "log10_rate_constant_per_s": {"rev-vdW-DF2": [6.9, 7.9, 8.6], "r²SCAN+rVV10": [5.8, 7.0, 7.8], "optB88-vdW": [7.1, 8.1, 8.8], "RPBE": [2.3, 4.1, 5.4], "range": [4.8, 4.0, 3.4], "range_without_RPBE": [1.3, 1.1, 1.0]}}}, "in_rev-vdW-DF2": {"apart": {"Ru(C2H4)Cp(CO)2*": "Ru to 4 Ru; C to 1 Ru (×6); C to 3 Ru", "RuCp(CO)2*": "Ru to 4 Ru; C to 2 Ru; O to 2 Ru; C to 3 Ru; O to 1 Ru", "C2H4*": "C to 2 Ru (×2)"}, "along_the_path": {"before": {"eV_against_the_top_on_the_structures_mesh": -0.58, "parting_Ru1–C2_Å": 2.18, "bonded": "Ru to 4 Ru; C to 1 Ru (×6); C to 3 Ru"}, "top": {"eV_against_the_top_on_the_structures_mesh": 0.0, "parting_Ru1–C2_Å": 2.11, "bonded": "Ru to 4 Ru; C to 1 Ru (×7); C to 3 Ru"}, "after": {"eV_against_the_top_on_the_structures_mesh": -0.47, "parting_Ru1–C2_Å": 2.23, "bonded": "Ru to 4 Ru; C to 1 Ru (×7); C to 2 Ru (×2)"}}, "at_the_top": {"bonds_to_the_slab_Å": {"Ru1–Ru(s)": [2.61, 2.7, 2.73, 2.77], "C5–Ru(s)": [2.22], "C8–Ru(s)": [2.19], "C10–Ru(s)": [2.32], "C12–Ru(s)": [2.19], "C14–Ru(s)": [2.18], "C16–Ru(s)": [2.31], "C18–Ru(s)": [2.05, 2.06, 2.14], "C20–Ru(s)": [1.98]}, "own_bonds_Å": {"Ru1–C2": 2.11, "C2–C5": 1.49, "C5–H6": 1.15, "Ru1–C8": 2.32, "Ru1–H9": 2.0, "C8–H9": 1.15, "C8–C10": 1.49, "C10–C12": 1.44, "C12–C14": 1.48, "C8–C16": 1.47, "C14–C16": 1.46, "Ru1–O19": 2.26, "C18–O19": 1.25, "Ru1–C20": 2.06, "C20–O21": 1.19}, "bader_charge_e": -1.18, "bader_charges_e": {"Ru1": 0.58, "C2": -0.13, "C5": -0.22, "C8": -0.2, "C10": -0.11, "C12": -0.12, "C14": -0.12, "C16": -0.14, "C18": 0.39, "O19": -1.07, "C20": 0.7, "O21": -1.1}, "work_function_eV": {"clean": 5.2, "with_it": 4.85}, "d_band_centre_of_the_bonded_atoms_when_clean_eV": -1.37, "largest_move_of_a_slab_atom_Å": 0.13, "wavenumbers_cm-1": "179i 73 92 110 119 145 155 174 185 198 216 222 251 265 281 306 319 355 367 385 424 438 454 468 560 569 573 727 737 739 754 771 836 862 873 886 914 949 953 995 1007 1022 1068 1099 1167 1203 1223 1233 1259 1310 1327 1400 1420 1753 2392 2442 2680 2987 3031 3064 3068 3084 3102", "structure_Å": "Ru1 0.00 0.00 1.79; C2 1.66 0.42 3.03; H3 1.91 -0.49 3.59; H4 1.47 1.29 3.68; C5 2.47 0.69 1.82; H6 3.42 0.04 1.87; H7 2.75 1.77 1.79; C8 -2.23 -0.46 2.21; H9 -1.50 -0.30 3.08; C10 -2.97 -1.75 2.18; H11 -2.53 -2.66 2.57; C12 -4.38 -1.48 2.11; H13 -5.14 -2.12 2.55; C14 -4.58 -0.03 1.92; H15 -5.44 0.48 2.37; C16 -3.25 0.58 1.98; H17 -3.10 1.61 2.30; C18 0.79 -2.57 1.30; O19 0.58 -2.09 2.44; C20 -0.51 1.98 2.06; O21 -0.76 2.56 3.06; Ru(s) 1.64 0.36 -0.21; Ru(s) -0.13 -1.72 -0.33; Ru(s) -0.37 2.06 0.08; Ru(s) -2.15 -0.07 0.06; Ru(s) -3.88 -2.21 0.10; Ru(s) -4.78 0.31 -0.22; Ru(s) 2.47 -2.18 0.03; Ru(s) 0.69 -4.23 0.08"}}, "notes": ["Whatever has over nine atoms other than H is in a wider cell than the rest. Each energy is taken against its own cell's clean slab."], "doubts": ["Some of these results are doubtful; see the notes after them."], "notes_on_the_results": {"doubts": ["Ru(C2H4)Cp(CO)2* has a ligand that touches its Ru only by another atom than the usual C, which is 2.77 Å away.", "Ru(C2H4)Cp(CO)2* has a ring that lies on the slab, and holds its Ru by only one carbon, so it's well on the way to splitting."]}, "run_times": ["a search for a fragment's poses with the learned potential PET-MAD (117 atoms): 2,669 s on 16 vCPUs (Intel Xeon).", "a search for a step's saddles with the learned potential PET-MAD, 2 runs (117 atoms): 1,943 to 4,615 s each on 16 vCPUs (AMD EPYC, Intel Xeon).", "rev-vdW-DF2 search for a saddle and its ends in our DFT code, with the learned potential PET-MAD choosing the steps, 2 runs (117 atoms): 4,060 to 4,857 s each on 16 vCPUs (Intel Xeon).", "rev-vdW-DF2 relaxation of a slab in our DFT code (96 atoms): 107 s on 16 vCPUs (Intel Xeon).", "rev-vdW-DF2 single point on a slab in our DFT code, with a search for lower electronic states, 3 runs (96 to 117 atoms): 45 to 857 s each on 16 vCPUs (AMD EPYC, Intel Xeon).", "r²SCAN+rVV10 single point on a slab in our DFT code, with a search for lower electronic states, 2 runs (96 to 117 atoms): 360 to 422 s each on 16 vCPUs (AMD EPYC, Intel Xeon).", "optB88-vdW single point on a slab in our DFT code, with a search for lower electronic states, 2 runs (96 to 117 atoms): 58 to 110 s each on 16 vCPUs (AMD EPYC).", "RPBE single point on a slab in our DFT code, with a search for lower electronic states, 2 runs (96 to 117 atoms): 39 to 100 s each on 16 vCPUs (AMD EPYC, Intel Xeon).", "searches for saddles and their ends with a learned potential, and not DFT (117 atoms): 34 s on one shared H100.", "rev-vdW-DF2 force constants of an adsorbate by finite differences in our DFT code, 4 runs (117 atoms): 1,001 to 4,332 s each on 16 vCPUs (AMD EPYC, Intel Xeon)."]}